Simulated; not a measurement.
{"property": "capture of carriers at a defect's level", "host": "wurtzite GaN", "formula": "GaN", "space_group": "P6_3mc", "defect": "Cd on a site of Ga next to Mg on a site of Ga", "symbol": "Cd_Ga–Mg_Ga", "level": "(-1/-2)", "series": ["Capture at the levels of Cd_Ga–Mg_Ga in wurtzite GaN", "Capture at the (-1/-2) level of Cd_Ga in wurtzite GaN, alone and with a neighbouring defect", "Capture at the (-1/-2) level of Mg_Ga in wurtzite GaN, alone and with a neighbouring defect"], "method": "Every value is calculated by DFT, and not measured, in our plane-wave PAW DFT code. Each is under its method's name: the screened hybrid HSE06; DD-r²SCAN, which is r²SCAN with a share of 1/ε∞ = 0.184 of unscreened exact exchange; the middle-range hybrid HISS; or plain r²SCAN, whose gap is too narrow. The cell has 156 sites, on r²SCAN's lattice, with one mean-value k-point and smooth cutoffs centred on 480 eV (HSE06 and HISS) and 510 eV (DD-r²SCAN and r²SCAN). Each charge's start came from a search of many sites, shapes and spins in r²SCAN and HSE06, on an earlier build. HSE06 relaxed those starts. To find two states that a downhill path joins, one charge's structure is then given the other charge and relaxed. Each method relaxed both states at those spins, and followed each along the line through the minima, with closed shells kept unpolarised. Lower electronic states were searched for at both minima's structures, and not at the other points. The points take a looser SCF tolerance than the default, which moved a test's energy by under 0.2 meV. Where the carrier leaves its orbital on the defect, the difference of the two curves is extended as a straight line. Levels have Kumagai and Oba's correction (Phys. Rev. B 89, 195205), and count from that method's own band edges. The ions beyond the cell are added, as a second vibration that a point charge displaces, to the relaxation energies, Huang–Rhys factors, light, barriers and cross-sections. Cross-sections follow Alkauskas, Yan and Van de Walle (Phys. Rev. B 90, 075202), on each method's anharmonic curves. All take HSE06's electron–phonon coupling with the bands within 26 meV of the edge, uncorrected for the cell's charge, and a point charge's Sommerfeld factor at HSE06's harmonic mean mass. That analysis is by our own code. There is no spin–orbit coupling, dispersion term, vibrational entropy or narrowing of the gap by vibrations.", "lab_check": {"result": "This kind missed most of the marks that were set before it was compared with measurements. Only its levels passed. The figures are HSE06's, mostly for Si, Ge and GaN, and no gate oxide or silicon nitride was checked.", "levels": "Passed in HSE06 and DD-r²SCAN, and missed in the other two. 55 of 57 were found, and missed by 0.13 eV on average (10% of the gap), and by up to 0.67. DD-r²SCAN's missed by 0.13, HISS's by 0.18 and r²SCAN's by 0.28. Differences within a host missed by 0.14 eV, which is 90% of their mean size, though those over 0.2 eV had the right sign in 93% of pairs. The only three in oxides (Ga₂O₃ and ZnO) were all about 0.4 eV too shallow (34 to 71% of their depth). HSE06's gaps of GaN and AlN are 8% too narrow, and the other hybrids' 5 to 16% too wide. Oxides' gaps may be further off.", "relaxation_energies": "Missed. 20 were too large by 0.17 eV on average (53% of the measured mean), as an offset and not a factor, and the other hybrids' were larger still. In GaN about 0.07 eV of that comes from how the measured ones are defined. Changes within a host were good to 28%, and those over 0.1 eV had the right sign in 96% of pairs. Ten phonon energies were 37% too low, largely as they leave out the ions beyond the cell.", "light": "Missed. All 16 energies were too low, by 0.45 eV on average (17%; DD-r²SCAN's missed by 12% and HISS's by 11%) and by up to 1.3 in ZnO, though changes over 0.2 eV within a host all had the right sign. Ten widths in GaN were within 11% on average, but their order was unreliable.", "cross_sections": "Missed badly. 30 of 44 got a value. The 16 that release under three times their relaxation energy were off by a median factor of 10, and by up to 10⁵. The other 14 were off by a median factor of about 6,000, and by up to 10¹⁰ or more, nearly all too low, as were all 7 at attractive centres.", "barriers": "Missed. The cross-sections' own had a value for only 11, which missed by 0.02 eV on average, or as much as their size. Of the 16 classical barriers on the curves, 8 were under 0.1 eV, and the rest were 0.12 to 2.3 eV. So a high barrier or a small cross-section here doesn't show that the real capture is slow."}, "known_error": "A random sample, of 69 levels of 25 defects, was repeated in HSE06 in a cell about twice as large, at one k-point. In gaps over 2 eV the levels moved by 0.3% of the gap on average, the relaxation energies by 1.5% of their mean and the barriers by 5% of theirs. In narrower gaps those were 1.3%, 7% and 27%, the last mostly in a few cases. Cross-sections typically moved under twofold, but at worst by over 10⁵ (in Ge). By the later, fuller set of those repeats, about one in nine distances between the minima, and one in seven Huang–Rhys factors, moved by 10% or more. Searching 26 crossings in all coordinates changed their barriers by about 20% of their mean, and lowered 5 by over 0.1 eV. In a small cell, VASP's HSE06 repeated 172 sums of the two relaxation energies to 0.3% of their mean in the wider gaps, and to 0.5% in the narrower. In one more it ended in another electronic state, and was 55% higher. A barrier that rests on an extended curve is rough. Searching 61 defects again, with three times the random moves, found a lower state at 7 of their 183 stable charges (4%).", "definitions": "Q is the mass-weighted distance along the straight line from the higher charge's minimum (x = 0) to the lower's (x = 1). A charge's relaxation energy is its energy at the other's structure above its own minimum. Its phonon energy is from the cell's curvature along Q about that minimum, and its Huang–Rhys factor counts the phonons in its relaxation. A barrier on the curves is the least classical energy at which the two states meet, with the carrier at its band's edge. Tunnelling or a crossing off the line can make a real activation energy far lower, and a repulsive centre's field adds to it. Marcus's is (released − λ)²/4λ, for the mean relaxation energy λ, where the two are within twofold. A capture is inverted if it releases more than the final charge's relaxation energy. Light's energies are vertical ones, between the level and that band's edge. They're given where they lie in the gap and both charges keep the carrier on the defect, and don't show that it glows. A width is at half height, for a Gaussian. It takes one vibration along the line for all those in the cell, and so is narrower than they would give wherever soft and stiff ones both take part. A cross-section is for direct capture by many phonons alone, into one final structure, and is the coefficient over √(3kT/m), with the density-of-states mass. It leaves out capture through excited or hydrogen-like states, other vibrations, Auger capture and light, so a real one can be far larger. The carrier is taken to be in its band, though many oxides trap holes by themselves. A host's atom between the sites, with an empty site beside it, has sometimes just swung aside by about 1 Å, with its bonds whole. A small v is a vacancy.", "notes_with_values_in_HSE06_unless_they_name_another_method": ["Some of these results are doubtful; see the notes after them."], "band_gap_eV": {"HSE06": 3.21, "DD-r²SCAN": 3.69, "HISS": 4.06, "r²SCAN": 2.36}, "level_above_valence_band_eV": {"HSE06": 1.13, "DD-r²SCAN": 1.41, "HISS": 1.49, "r²SCAN": 0.76}, "distance_between_the_minima_u½Å": {"HSE06": 1.57, "DD-r²SCAN": 1.66, "HISS": 1.85, "r²SCAN": 1.16}, "longest_move_of_an_atom_Å": {"HSE06": 0.1, "DD-r²SCAN": 0.1, "HISS": 0.12, "r²SCAN": 0.06}, "part_of_each_relaxation_energy_from_ions_beyond_the_cell_eV": 0.14, "states": [{"charge": -1, "net_spin_μB": 1, "structure_in_HSE06": "One Cd lies on a 4-fold site of Ga, with 4 N at 2.14 to 2.25 Å. One Mg lies on a 4-fold site of Ga, with 4 N at 2.02 to 2.06 Å. Those two atoms are 3.22 Å apart.", "relaxation_energy_eV": {"HSE06": 0.43, "DD-r²SCAN": 0.47, "HISS": 0.58, "r²SCAN": 0.27}, "phonon_energy_meV": {"HSE06": 31, "DD-r²SCAN": 32, "HISS": 32, "r²SCAN": 30}, "Huang_Rhys_factor": {"HSE06": 11.0, "DD-r²SCAN": 12.0, "HISS": 15.0, "r²SCAN": 5.9}}, {"charge": -2, "net_spin_μB": 0, "structure_in_HSE06": "One Cd lies on a 4-fold site of Ga, with 4 N at 2.15 to 2.19 Å. One Mg lies on a 4-fold site of Ga, with 4 N at 1.98 to 2.05 Å. Those two atoms are 3.16 Å apart.", "relaxation_energy_eV": {"HSE06": 0.52, "DD-r²SCAN": 0.56, "HISS": 0.67, "r²SCAN": 0.35}, "phonon_energy_meV": {"HSE06": 36, "DD-r²SCAN": 37, "HISS": 37, "r²SCAN": 36}, "Huang_Rhys_factor": {"HSE06": 12.0, "DD-r²SCAN": 13.0, "HISS": 16.0, "r²SCAN": 7.3}}], "electron_capture": {"reaction": "Cd_Ga–Mg_Ga(-1) + e⁻ → Cd_Ga–Mg_Ga(-2)", "centre": "repulsive", "energy_released_eV": {"HSE06": 2.08, "DD-r²SCAN": 2.28, "HISS": 2.57, "r²SCAN": 1.6}, "Marcus's_barrier_eV": {"HSE06": 1.37, "DD-r²SCAN": 1.52, "HISS": 1.53, "r²SCAN": 1.34}, "emitted_light_eV": {"HSE06": 1.56, "DD-r²SCAN": 1.72, "HISS": 1.9, "r²SCAN": 1.25}, "its_width_at_0_K_eV": {"HSE06": 0.39, "DD-r²SCAN": 0.4, "HISS": 0.43, "r²SCAN": 0.35}, "absorbed_light_that_frees_the_carrier_eV": {"HSE06": 2.5, "DD-r²SCAN": 2.75, "HISS": 3.15, "r²SCAN": 1.87}, "doubts_on_the_cross_section": "In HSE06 the capture releases over three times its relaxation energy, where one vibration gives far too little, and other routes usually take over. The coupling along the line is very weak, as it is where symmetry forbids it, so other vibrations, or a band just past the edge, may carry the capture.", "direct_multiphonon_cross_section_at_300_K_cm²": {"HSE06": "under 1e-24", "DD-r²SCAN": "under 1e-24", "HISS": "under 1e-24", "r²SCAN": "under 1e-24"}, "in_HSE06": {"coupling_eV_per_u½Å": 0.0022, "coupling_taken_at": "Cd_Ga–Mg_Ga(-2)", "Sommerfeld_factor_at_300_K": 0.034}}, "hole_capture": {"reaction": "Cd_Ga–Mg_Ga(-2) + h⁺ → Cd_Ga–Mg_Ga(-1)", "centre": "attractive", "energy_released_eV": {"HSE06": 1.13, "DD-r²SCAN": 1.41, "HISS": 1.49, "r²SCAN": 0.76}, "barrier_rests_on_an_extended_curve_in": "HSE06, DD-r²SCAN, HISS and r²SCAN", "Marcus's_barrier_eV": {"HSE06": 0.23, "DD-r²SCAN": 0.39, "HISS": 0.3, "r²SCAN": 0.16}, "emitted_light_eV": {"HSE06": 0.71, "DD-r²SCAN": 0.94, "HISS": 0.91, "r²SCAN": 0.49}, "its_width_at_0_K_eV": {"HSE06": 0.33, "DD-r²SCAN": 0.34, "HISS": 0.38, "r²SCAN": 0.29}, "absorbed_light_that_frees_the_carrier_eV": {"HSE06": 1.65, "DD-r²SCAN": 1.97, "HISS": 2.15, "r²SCAN": 1.11}, "doubts_on_the_cross_section": "An attractive centre often captures much faster through its hydrogen-like states.", "direct_multiphonon_cross_section_at_300_K_cm²": {"HSE06": 5.3e-17, "DD-r²SCAN": 1.7e-18, "HISS": 1e-17, "r²SCAN": 3.3e-16}, "its_range_among_the_hybrids_in_decades": 1.5, "in_HSE06": {"coupling_eV_per_u½Å": 0.012, "coupling_taken_at": "Cd_Ga–Mg_Ga(-1)", "Sommerfeld_factor_at_300_K": 23.0, "coefficient_at_300_K_cm³_per_s": 5.3e-10, "cross_section_cm²": {"150 K": 5.1e-17, "450 K": 8.2e-17}, "its_activation_energy_near_300_K_eV": 0.02}}, "agreement_between_methods": {"the_level_lies": {"in the gap's lower half": "HSE06, DD-r²SCAN, HISS and r²SCAN"}, "the_lower_barrier_on_the_curves_is": {"the hole's": "HSE06, DD-r²SCAN, HISS and r²SCAN"}, "the_electron's_capture_is": {"inverted": "HSE06, DD-r²SCAN, HISS and r²SCAN"}, "the_hole's_capture_is": {"inverted": "HSE06, DD-r²SCAN, HISS and r²SCAN"}, "range_of_λ_among_the_hybrids_as_percent_of_its_mean": 28}, "atoms_in_HSE06": {"orbital_that_takes_the_carrier": "By Löwdin's projections at x = 0.5 and one k-point, which can make like atoms differ, it has 53% on N4 (mostly p), 6% on N6 (mostly p), 6% on N7 (mostly p) and 6% on Cd1 (mostly d), and 4% on the half of the atoms that is furthest from the defect.", "bonds_and_near_distances_that_change_most_Å_from_-1_to_-2": ["N4–Cd1 2.248 → 2.148", "N4–Mg1 2.056 → 1.985", "N4–Ga1 1.913 → 1.857", "N4–Ga2 1.912 → 1.856", "N5–Cd1 2.141 → 2.184", "N6–Cd1 2.153 → 2.193"], "columns": "atom | place at x = 0, in Å from the defect's middle | move to x = 1, in Å | moments at x = 0 and 1, in μB | Bader charges likewise", "nearest_atoms": ["Cd1 | -0.81 0.47 -1.31 | -0.02 0.01 0.09 | 0.07 0.00 | 1.02 0.99", "Mg1 | 0.81 -0.47 1.31 | -0.05 0.03 0.04 | 0.02 0.00 | 1.69 1.69", "N1 | 2.44 0.54 0.66 | -0.01 -0.01 0.01 | 0.00 0.00 | -1.81 -1.80", "N2 | 0.75 -2.38 0.66 | 0.00 0.01 0.01 | 0.00 0.00 | -1.81 -1.80", "N3 | 0.74 -0.43 3.36 | 0.02 -0.01 0.04 | 0.04 0.00 | -1.78 -1.80", "N4 | -0.94 0.54 0.93 | 0.02 -0.01 0.00 | 0.57 0.00 | -1.41 -1.77", "N5 | 0.96 -0.55 -1.95 | -0.01 0.01 -0.02 | 0.01 0.00 | -1.65 -1.66", "N6 | -2.61 -0.53 -1.94 | -0.01 0.00 -0.04 | 0.05 0.00 | -1.63 -1.66", "N7 | -0.84 2.53 -1.94 | 0.00 0.01 -0.04 | 0.05 0.00 | -1.63 -1.67", "Ga1 | -0.86 2.40 1.37 | 0.00 -0.07 0.00 | 0.02 0.00 | 1.69 1.68", "Ga2 | -2.51 -0.45 1.37 | 0.06 0.03 -0.01 | 0.02 0.00 | 1.69 1.68"]}, "curves_in_HSE06": {"columns": "x | Q in u½Å | the cell's energy in eV above its own minimum, of Cd_Ga–Mg_Ga(-1) | of Cd_Ga–Mg_Ga(-2). Brackets mark a point that the curve leaves out, as one charge's electrons are changing their state there or before it, and a dash one that wasn't obtained.", "points": ["-3.06 | -4.82 | 2.589 | 5.320", "-2.22 | -3.50 | 1.391 | 3.485", "-1.44 | -2.27 | 0.595 | 2.076", "-0.69 | -1.09 | 0.140 | 1.037", "0.00 | 0.00 | 0.000 | 0.373", "0.25 | 0.39 | 0.018 | 0.213", "0.50 | 0.79 | 0.072 | 0.096", "0.75 | 1.18 | 0.161 | 0.024", "1.00 | 1.57 | 0.282 | 0.000", "1.60 | 2.52 | (0.639) | 0.147", "2.21 | 3.48 | – | 0.612", "2.81 | 4.43 | – | 1.413", "3.43 | 5.40 | – | 2.615"]}, "host_crystal": {"primitive_cell_Å": ["3.1839 0.0000 0.0000", "-1.5920 2.7574 0.0000", "0.0000 0.0000 5.1846"], "supercell_matrix": [[3, -1, 1], [-2, -3, 2], [1, -2, -2]], "nearest_image_Å": 12.6, "means_over_directions_in_r²SCAN": {"optical_permittivity": 5.43, "static_permittivity": 9.95, "mean_longitudinal_optical_phonon_meV": 91}, "masses_of_one_band_and_valley_in_HSE06": {"electron": {"density_of_states": 0.2, "harmonic_mean": 0.2}, "hole": {"density_of_states": 1.4, "harmonic_mean": 0.51}}}, "notes_on_the_results": {"notes_with_values_in_HSE06_unless_they_name_another_method": ["In the search for starts this pair at -2 lay above its separated parts at every Fermi level, so there it isn't bound, and would last only while they can't move."]}, "run_times": ["HSE06 relaxation and search for lower electronic states in our DFT code, 3 runs (156 atoms): 21 to 26 s each on one H100.", "HSE06 in our DFT code: both charges' relaxations, the points of both curves, and the searches for lower electronic states (156 atoms): 175 s on one H100.", "HSE06 relaxation of the perfect supercell, and band edges in the primitive cell, in our DFT code (156 atoms): 19 s on one H200.", "HSE06 electron–phonon couplings with the band edges in our DFT code (156 atoms): 134 s on one H100.", "DD-r²SCAN in our DFT code: both charges' relaxations, the points of both curves, and the searches for lower electronic states (156 atoms): 288 s on one H100.", "DD-r²SCAN relaxation of the perfect supercell, and band edges in the primitive cell, in our DFT code (156 atoms): 17 s on one H200.", "HISS in our DFT code: both charges' relaxations, the points of both curves, and the searches for lower electronic states (156 atoms): 310 s on one H100.", "HISS relaxation of the perfect supercell, and band edges in the primitive cell, in our DFT code (156 atoms): 28 s on one H200.", "r²SCAN in our DFT code: both charges' relaxations, the points of both curves, and the searches for lower electronic states (156 atoms): 695 s on 32 vCPUs (AMD EPYC 9755).", "r²SCAN relaxation of the perfect supercell, and band edges in the primitive cell, in our DFT code (156 atoms): 12 s on one H200."]}